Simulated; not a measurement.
{"series": "Sc(cyclo[C(CH2)CHCHCHCH])* → Sc* + cyclo[C(CH2)CHCHCHCH]* on Al₃Sc(111)", "what_changes": "the layer that covers the face", "about": "These values are gathered from the members' own records, and the series may have further members that aren't given here. A pair of members is compared in the methods that have both. The methods disagree on it if two put it in opposite orders, each by more than any stated margin, and it's otherwise too close to tell if one is within that margin. Signs are counted likewise. A percentage is null where the mean size is within the margin. Agreement between methods doesn't show that they're right.", "quantities": [{"quantity": "the top above the reactants, in eV", "methods_and_checks": ["Plane-wave PAW DFT. rev-vdW-DF2 made the structures and vibrations, from starts that learned potentials proposed, and r²SCAN+rVV10, optB88-vdW and RPBE are single points on those structures. optB88-vdW is close kin to rev-vdW-DF2, so their agreement shows little. RPBE has no dispersion, so it binds large fragments too weakly, to the slab and to each other. A star marks what is adsorbed. Energies are electronic, with no zero-point energy unless they say so. PET-MAD ran with D3 dispersion. A covered cell keeps its whole layer, and no barrier to getting through that is counted. Against 15 barriers of small molecules on Ru, Rh, Ir and NiAl, derived from measurements (three are those of functionals that match molecular beams, one of them RPBE), the mean absolute error was 0.41 eV (46% of the mean size) in rev-vdW-DF2, 0.50 (55%) in r²SCAN+rVV10, 0.35 (39%) in optB88-vdW and 0.16 (18%) in RPBE. On average rev-vdW-DF2 put the 7 from the gas 0.56 eV (77%) too low, the 5 splittings on the surface 0.29 eV (31%) too low and the 3 recombinations 0.28 eV (22%) too high. In rev-vdW-DF2, 29 differences between them of over 0.2 eV (0.87 on average) were 58% off, and 86% had the right sign. So rev-vdW-DF2 missed our pass mark (0.2 eV and 25%, with differences under 50% off and 85% right in sign). RPBE met it. Trends between faces are barely tested. No measured case had a halogen, a precursor or a large ligand, or was on Mo or a silicide. That check is of clean faces. Among spectators only two values were checked, water's binding among O on Ru and CO's barrier to burning among O on Rh (with 0.44 of a layer, against the measured 0.5), and the mean absolute error was 0.18 eV (20% of the mean size) in rev-vdW-DF2, 0.33 (37%) in r²SCAN+rVV10, 0.18 (21%) in optB88-vdW and 0.27 (30%) in RPBE. These are too few for a pass."], "members": [{"member": "none", "rev-vdW-DF2": 1.93, "r²SCAN+rVV10": 2.31, "optB88-vdW": 1.94, "RPBE": 2.21}, {"member": "N*, 14 in the cell, or 12.1 a nm²", "note": "Its own record lists doubts. ", "r²SCAN+rVV10": 2.83, "optB88-vdW": 2.7, "RPBE": 2.91}]}]}